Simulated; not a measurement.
{"formula": "ErTaO4", "space_group": "P2/c", "property": "phonon spectrum", "method": {"name": "harmonic phonons by finite displacements in r²SCAN", "program": "Our DFT code for the forces and phonopy 4.13 for the interpolation, with our own scripts for the force constants and sums", "known_error": "In our tests of r²SCAN on insulators without moments, the highest optical frequency at Γ, without any longitudinal shift, was typically 1.3% from the measured one (91 crystals) and the entropy at 298 K 1.2% (62), with nine in ten within about 6 and 4%, but one soft polar mode was 30% too low."}, "notes": ["The force constants are from frozen waves at 10 distinct wavevectors, on a superlattice that is at least 10 Å across.", "The LO–TO splitting is from Born charges and ε∞ found by perturbation theory in our DFT code with r²SCAN.", "The optical frequencies at Γ are without the shift of the longitudinal modes.", "The sums over the modes are given whether or not the crystal survives to each temperature, and leave out anharmonicity and thermal expansion.", "The sums also lack the part of the 4f electrons that are held in the core.", "An instability between the calculated wavevectors could be missed, as could a weak one to a uniform strain.", "The Debye temperature is that of a Debye spectrum with the same mean frequency, and can lie far from the usual one, which rests on the sound waves.", "The dispersion's lines are in the reciprocal axes of the conventional cell, and run from Γ up to the wave that doubles the primitive cell. A point with * is interpolated, which is least sure for the lowest branches, and can make a real mode imaginary. At ζ = 0 the longitudinal modes have their shift for that direction.", "Wavevectors q are in the reciprocal axes of the conventional cell.", "Our tests of these vibrations against measurement had no crystal with a partly filled 4f shell in the core.", "The values leave out spin–orbit coupling.", "The remaining notes are on the crystal's structure and ground state.", "Er is calculated as trivalent, with its 4f electrons held in the core, so their moment and levels are left out. Its PAW file is pslibrary's, regenerated with an added f projector that was set by agreement with VASP.", "The gap in r²SCAN is usually too narrow, but the 4f levels that are left out, above all Pr's and Tb's, can really lie inside a wide gap, and make the real one narrower still.", "The ground state's values with spin–orbit coupling are our DFT code's without it, plus the changes that VASP finds in r²SCAN, since our DFT code can't add it with our PAW files that hold 4f electrons in the core."], "values": {"has_imaginary_modes": false, "highest_frequency_cm-1": 834, "optical_frequencies_at_gamma_cm-1": [107, 108, 125, 136, 139, 146, 157, 182, 182, 197, 224, 265, 265, 286, 286, 306, 320, 359, 389, 418, 421, 434, 510, 511, 539, 553, 621, 661, 668, 673, 704, 801, 820], "highest_longitudinal_frequency_at_gamma_cm-1": 834, "frequencies_at_zone_boundary_cm-1": {"q = (0, 1/2, 0)": [64, 69, 91, 99, 108, 128, 134, 152, 161, 163, 175, 184, 220, 251, 269, 273, 300, 318, 334, 337, 355, 358, 445, 451, 469, 501, 502, 532, 537, 658, 671, 696, 700, 702, 828, 830], "q = (0, 0, 1/2)": [71, 71, 92, 92, 126, 126, 151, 151, 167, 167, 194, 194, 229, 229, 266, 266, 286, 286, 349, 349, 359, 359, 401, 401, 492, 492, 524, 524, 615, 615, 670, 670, 736, 736, 809, 809], "q = (1/2, 0, 0)": [75, 80, 90, 95, 122, 134, 154, 155, 158, 160, 177, 184, 222, 231, 249, 255, 264, 279, 350, 365, 369, 392, 413, 440, 486, 492, 502, 534, 607, 630, 639, 643, 666, 800, 825, 834], "q = (1/2, 1/2, 0)": [83, 85, 102, 110, 116, 125, 151, 152, 161, 163, 190, 194, 232, 241, 266, 272, 303, 321, 330, 363, 386, 404, 429, 434, 459, 469, 511, 525, 624, 635, 638, 643, 657, 788, 796, 832], "q = (1/2, 0, 1/2)": [86, 86, 102, 102, 123, 123, 133, 133, 184, 184, 192, 192, 244, 244, 266, 266, 305, 305, 347, 347, 378, 378, 407, 407, 483, 483, 524, 524, 603, 603, 640, 640, 739, 739, 817, 817], "q = (1/2, 1/2, 1/2)": [88, 88, 99, 99, 108, 108, 127, 127, 192, 192, 204, 204, 258, 258, 276, 276, 303, 303, 356, 356, 393, 393, 442, 442, 460, 460, 512, 512, 608, 608, 648, 648, 721, 721, 814, 814], "q = (0, 1/2, 1/2)": [100, 100, 104, 104, 130, 130, 146, 146, 166, 166, 186, 186, 246, 246, 286, 286, 318, 318, 332, 332, 377, 377, 438, 438, 463, 463, 507, 507, 580, 580, 664, 664, 732, 732, 826, 826]}, "dispersion_cm-1": {"(ζ, 0, 0)": {"ζ = 0": [0, 0, 0, 107, 108, 125, 136, 142, 146, 167, 182, 182, 224, 239, 265, 265, 286, 286, 320, 359, 368, 389, 421, 422, 434, 510, 511, 553, 573, 621, 668, 673, 704, 801, 817, 820], "ζ = 1/4*": [42, 45, 94, 105, 114, 122, 131, 144, 149, 166, 179, 185, 222, 237, 259, 264, 276, 281, 328, 369, 370, 388, 415, 432, 451, 506, 512, 542, 585, 628, 653, 662, 684, 803, 815, 830], "ζ = 1/2": [75, 80, 90, 95, 122, 134, 154, 155, 158, 160, 177, 184, 222, 231, 249, 255, 264, 279, 350, 365, 369, 392, 413, 440, 486, 492, 502, 534, 607, 630, 639, 643, 666, 800, 825, 834]}, "(0, ζ, 0)": {"ζ = 0": [0, 0, 0, 107, 108, 125, 139, 141, 146, 157, 182, 182, 197, 224, 265, 286, 286, 296, 306, 326, 359, 418, 421, 434, 481, 510, 511, 539, 559, 661, 668, 673, 704, 722, 820, 834], "ζ = 1/4*": [39, 43, 70, 103, 118, 118, 138, 148, 148, 160, 182, 192, 207, 237, 270, 280, 291, 295, 322, 330, 355, 391, 426, 446, 475, 507, 518, 536, 541, 659, 668, 679, 704, 715, 825, 832], "ζ = 1/2": [64, 69, 91, 99, 108, 128, 134, 152, 161, 163, 175, 184, 220, 251, 269, 273, 300, 318, 334, 337, 355, 358, 445, 451, 469, 501, 502, 532, 537, 658, 671, 696, 700, 702, 828, 830]}, "(0, 0, ζ)": {"ζ = 0": [0, 0, 0, 107, 108, 125, 136, 146, 148, 161, 182, 182, 199, 224, 265, 265, 286, 286, 320, 352, 359, 389, 421, 434, 474, 510, 511, 553, 609, 621, 668, 673, 704, 755, 801, 820], "ζ = 1/4*": [42, 47, 89, 107, 110, 121, 132, 139, 164, 165, 189, 192, 209, 235, 253, 268, 283, 308, 312, 352, 364, 374, 405, 423, 480, 510, 516, 534, 610, 620, 668, 672, 716, 750, 803, 817], "ζ = 1/2": [71, 71, 92, 92, 126, 126, 151, 151, 167, 167, 194, 194, 229, 229, 266, 266, 286, 286, 349, 349, 359, 359, 401, 401, 492, 492, 524, 524, 615, 615, 670, 670, 736, 736, 809, 809]}}, "density_of_states": {"bin_width_cm-1": 50, "percent_of_modes": [1, 7, 14, 11, 5, 10, 6, 7, 5, 5, 7, 2, 5, 5, 3, 2, 6]}, "mean_frequency_cm-1": 364, "mean_frequency_by_element_cm-1": {"Er": 137, "Ta": 188, "O": 465}, "debye_temperature_of_the_mean_frequency_K": 699, "widest_gap_cm-1": 0, "zero_point_energy_meV_per_atom": 67.7, "vibrational_free_energy_meV_per_atom": {"50 K": 68, "100 K": 66, "200 K": 56, "298 K": 39, "600 K": -49, "1000 K": -220}, "vibrational_entropy_J_per_K_mol_atoms": {"50 K": 1.4, "100 K": 5.2, "200 K": 13.2, "298 K": 20.0, "600 K": 34.9, "1000 K": 47.0}, "isochoric_heat_capacity_J_per_K_mol_atoms": {"50 K": 3.2, "100 K": 8.2, "200 K": 15.0, "298 K": 18.9, "600 K": 23.0, "1000 K": 24.2}, "isochoric_specific_heat_at_298_K_J_per_g_K": 0.274, "mean_on_site_force_constant_N_per_m": {"Er": 225, "Ta": 595, "O": 239}, "rms_displacement_along_one_axis_at_298_K_Å": {"Er": 0.062, "Ta": 0.055, "O": 0.075}, "rms_displacement_along_one_axis_at_0_K_Å": {"Er": 0.029, "Ta": 0.026, "O": 0.053}, "rms_displacement_by_axis_at_298_K_Å": {"Er": {"a": 0.06, "b": 0.063, "c": 0.061}, "Ta": {"a": 0.055, "b": 0.058, "c": 0.052}, "O": {"a": 0.074, "b": 0.076, "c": 0.076}}}, "structure": {"cell": {"a": 5.077, "b": 5.405, "c": 5.265, "beta": 96.34}, "sites": [["Er", "2e", 0, 0.2344, 0.25], ["Ta", "2f", 0.5, 0.6978, 0.25], ["O", "4g", 0.2495, 0.0802, 0.596], ["O", "4g", 0.2655, 0.4375, 0.9913]], "relaxed_in": "r²SCAN", "starting_structure": "a calculated one from the Materials Project"}, "ground_state": {"method": "r²SCAN", "program": "our DFT code", "energy_above_hull_meV_per_atom": 0, "magnetic_order_without_4f_moments": "none"}, "notes_on_the_results": {"notes": ["The zone's boundary is listed only where a wave doubles the cell. The softest mode there has 51% of its kinetic energy on Er and 42% on Ta. Er moves furthest.", "The spectrum has no gap wider than 6 cm⁻¹."]}, "run_times": {"this_property": ["Our DFT code, r²SCAN single point, 21 runs (12 atoms, 128 k-points): 27 to 63 s each on 4 vCPUs (Intel Xeon), summing to 15 min.", "Our DFT code, r²SCAN single point, 102 runs: from 13 s (24 atoms, 64 k-points) to 63 s (48 atoms, 32 k-points) on 16 vCPUs, summing to 53 min.", "Our DFT code, r²SCAN DFPT permittivity and Born charges with their ground state (12 atoms, 72 k-points, 288-point k-mesh for the field's response in a reduced basis, 8×8×8 k-mesh for the sum of the electric susceptibility): 82 s on 16 vCPUs (AMD EPYC).", "phonopy, phonon spectrum and thermal properties from given force constants (12 atoms): 5 s on 4 vCPUs (AMD EPYC).", "phonopy, phonon density of states from given force constants (12 atoms): 3 s on 4 vCPUs (AMD EPYC).", "phonopy, phonon dispersion from given force constants (12 atoms): 2 s on 4 vCPUs (AMD EPYC).", "Together these used 16 vCPU-hours."]}}